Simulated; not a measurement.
{"formula": "CdS", "space_group": "P6_3mc", "property": "a dopant's or impurity's charge states, levels and formation energy", "of": {"defect": "interstitial Pd"}, "series": ["Guests between the atoms in CdS (P6_3mc)", "Pd between the atoms in different crystals"], "results": {"r²SCAN+rVV10": {"method": {"name": "r²SCAN+rVV10 supercell at one k-point, searched from several starting structures in PBEsol, corrected for its size, and set against HSE06's band edges, with the energies of the states that are stable or nearly so from a larger supercell of 96 atoms", "program": "VASP 6.6.1 for the supercells and the alignment of the band edges, and our DFT code for the host's permittivities, gap in HSE06 and competing phases, with our own scripts for the search, the relaxations and the size correction", "known_error": "As it's run here, against 10 measured levels of interstitials (all in Si or Ge), this method was 0.08 eV off on average, or 7% of the gap (18% at worst), where guessing mid-gap is 27% off. Any that it didn't find in the gap (2) count as at its edge. That passed our mark. As it's run here, against 33 measured levels of 4d and 5d metals on a site (21 in Si or Ge), this method was 0.18 eV off on average, or 14% of the gap (35% at worst), and mostly too high, where guessing mid-gap is 26% off. Any that it didn't find in the gap (5) count as at its edge. That passed our mark. The tests of the method as it's run here weren't blind: the calculation, and our rules for which values count, were refined after results on those cases had been seen, though nothing was fitted to them. Formation energies were checked only for 8 interstitial 3d metals in Si, and were 0.43 eV (16%) from measured ones on average, and mostly too low.", "formation_energies": "They are VASP's, all lowered by 0.05 eV, which is our DFT code's difference from it on single points at a charge of 0, each with its own elements. That is because VASP's PAW files here are lighter."}, "values": {"host_band_gap_in_HSE06_eV": 2.23, "stable_charges": [2, 1, 0], "further_charges_may_be_stable": true, "transition_levels": [{"charges": "+2/+1", "above_valence_band_eV": 0.28, "below_conduction_band_eV": 1.95}, {"charges": "+1/0", "above_valence_band_eV": 0.82, "below_conduction_band_eV": 1.41}], "formation_energy_with_fermi_level_at_valence_band_top_eV": {"+4": 1.26, "+3": 0.64, "+2": 0.32, "+1": 0.6, "0": 1.42}, "formation_energy_with_fermi_level_in_mid_gap_eV": 1.42, "growth_for_these_energies": {"favours_the_defect": "most", "chemical_potentials_from_elements_at_0_K_eV": {"Pd": -0.16}, "in_equilibrium_with": ["solid Pd₅Cd₃ from Alexandria", "solid PdS from the Materials Project"]}, "unpaired_electrons": {"+2": 2, "+1": 1, "0": 0}}, "bader_charges": {"method": "Bader's partition of r²SCAN+rVV10's density in our DFT code, on VASP's structures and spins, in units of e. They are usually much smaller than formal charges.", "by_the_cell's_charge": {"+2": {"guest": 0.52, "nearest_neighbours": [{"element": "Cd", "count": 3, "mean_charge": 0.95, "in_the_perfect_crystal": 0.94}, {"element": "S", "count": 6, "mean_charge": -0.88, "in_the_perfect_crystal": -0.94}]}, "+1": {"guest": 0.12, "nearest_neighbours": [{"element": "Cd", "count": 2, "mean_charge": 0.92, "in_the_perfect_crystal": 0.94}, {"element": "S", "count": 3, "mean_charge": -0.85, "in_the_perfect_crystal": -0.94}]}, "0": {"guest": -0.11, "nearest_neighbours": [{"element": "Cd", "count": 3, "mean_charge": 0.92, "in_the_perfect_crystal": 0.94}, {"element": "S", "count": 3, "mean_charge": -0.91, "in_the_perfect_crystal": -0.94}]}}}, "second_code": {"method": "Our DFT code repeated the stable states in r²SCAN+rVV10 as single points on VASP's structures and spins, with its own PAW files and its own energies of the elements. It then searched each for a lower electronic state, with the spin free and the atoms held. The structures, the band edges, any change in a larger supercell and any hydrogen-like estimate are taken from the first calculation, so those aren't checked.", "levels_above_valence_band": {"(+2/+1)": {"VASP_eV": 0.28, "dft_eV": 0.28, "difference_as_percent_of_the_gap": -0.3}, "(+1/0)": {"VASP_eV": 0.82, "dft_eV": 0.81, "difference_as_percent_of_the_gap": -0.2}}, "formation_energy_from_the_elements_in_mid_gap": {"VASP_eV": 1.31, "dft_eV": 1.26, "difference_as_percent": -4.1}, "search_by_charge": {"+2": "It found no state more than 0.05 eV lower.", "+1": "It found no state more than 0.05 eV lower.", "0": "It found no state more than 0.05 eV lower."}}, "g0w0": {"method": "Our DFT code ran G₀W₀ from r²SCAN, without spin–orbit coupling, on the host's own cell, with a k-mesh of 4×4×3, and on the defect's closed shells, with the supercell's 48 sites and one k-point. A closed shell's quasiparticle gives the level with the atoms held, and our own code corrects that for the cell's size, taking its charge as a point. VASP's energy of the relaxation that follows is added where an electron leaves, and subtracted where one arrives. A level that takes several electrons at once is the mean of its steps. These levels weren't converged in the cell's size or checked against measurements, and a d or f level can depend strongly on the functional from which G₀W₀ starts.", "host's_gap_eV": 2.5, "levels": {"(+1/0)": {"r²SCAN+rVV10's_level_as_percent_of_HSE06's_gap": 37, "G₀W₀'s_level_above_its_valence_band_eV": 1.05, "as_percent_of_its_gap": 42, "steps": [{"from_charge": 0, "to_charge": 1, "G₀W₀'s_level_with_the_atoms_held_eV": 0.75, "r²SCAN+rVV10's_relaxation_energy_eV": 0.32, "change_in_a_larger_supercell_eV": -0.03}]}}}}, "HSE06": {"method": {"name": "HSE06 supercell at one k-point, with the atoms relaxed from where r²SCAN+rVV10 left them after a search in PBEsol, and also from where the other hybrid did, and corrected for its size, with r²SCAN+rVV10's changes of energy in a larger supercell of 96 atoms", "program": "Our DFT code, after the semilocal runs in VASP 6.6.1, with our own scripts for the search, the relaxations and the size correction", "known_error": "As it's run here, against 9 measured levels of interstitials (all in Si or Ge), this method was 0.13 eV off on average, or 12% of the gap (28% at worst), where guessing mid-gap is 26% off. Any that it didn't find in the gap (2) count as at its edge. That missed our pass mark, since it lacked over a fifth of the levels. It gave no value for 1 more. As it's run here, against 33 measured levels of 4d and 5d metals on a site (21 in Si or Ge), this method was 0.12 eV off on average, or 10% of the gap (32% at worst), and mostly too high, where guessing mid-gap is 26% off. Any that it didn't find in the gap (6) count as at its edge. That passed our mark. The tests of the method as it's run here weren't blind: the calculation, and our rules for which values count, were refined after results on those cases had been seen, though nothing was fitted to them."}, "values": {"host_band_gap_eV": 2.23, "stable_charges": [2, 1, 0], "further_charges_may_be_stable": true, "transition_levels": [{"charges": "+2/+1", "above_valence_band_eV": 0.1, "below_conduction_band_eV": 2.13}, {"charges": "+1/0", "above_valence_band_eV": 0.85, "below_conduction_band_eV": 1.38}]}}, "DD-RSH-CAM": {"method": {"name": "DD-RSH-CAM supercell at one k-point, with the atoms relaxed from where r²SCAN+rVV10 left them after a search in PBEsol, and also from where the other hybrid did, and corrected for its size, with r²SCAN+rVV10's changes of energy in a larger supercell of 96 atoms", "program": "Our DFT code, after the semilocal runs in VASP 6.6.1, with our own scripts for the search, the relaxations and the size correction", "known_error": "As it's run here, against 9 measured levels of interstitials (all in Si or Ge), this method was 0.23 eV off on average, or 20% of the gap (54% at worst), and mostly too high, where guessing mid-gap is 26% off. Any that it didn't find in the gap (2) count as at its edge. That missed our pass mark, since it lacked over a fifth of the levels. It gave no value for 1 more. As it's run here, against 31 measured levels of 4d and 5d metals on a site (21 in Si or Ge), this method was 0.17 eV off on average, or 13% of the gap (32% at worst), and mostly too high, where guessing mid-gap is 25% off. Any that it didn't find in the gap (6) count as at its edge. That passed our mark. It gave no value for 2 more. The tests of the method as it's run here weren't blind: the calculation, and our rules for which values count, were refined after results on those cases had been seen, though nothing was fitted to them."}, "values": {"host_band_gap_eV": 2.81, "stable_charges": [2, 1, 0], "further_charges_may_be_stable": true, "transition_levels": [{"charges": "+2/+1", "above_valence_band_eV": 0.61, "below_conduction_band_eV": 2.2}, {"charges": "+1/0", "above_valence_band_eV": 1.33, "below_conduction_band_eV": 1.48}], "capture_of_a_carrier": {"charge_before": 1, "captures": "electron", "zero_phonon_line_eV": 1.48, "relaxation_energy_eV": 0.45, "mean_phonon_energy_meV": 24, "huang_rhys_factor": 18.8, "classical_barrier_to_nonradiative_capture_eV": 0.6, "emission_peak_if_radiative_eV": 1.04, "emission_width_at_300_K_eV": 0.37}}}}, "formation_energy_from_the_elements_in_mid_gap": {"about": "The guest comes from its element at 0 K, and any atom that it replaces returns to its own, so no compound limits their chemical potentials. The Fermi level is in the middle of HSE06's gap, and each method has its own lowest charge there. The elements have r²SCAN's structures and magnetic orders in each method, but for weak moments and moves worth under 0.05 eV, and any change that r²SCAN found in a larger supercell is added in each. Unless it's noted otherwise, the r²SCAN and rev-vdW-DF2 values are VASP's, shifted by our DFT code's difference from it on single points in r²SCAN. The HSE06 value comes from the same code and supercells as its levels, with no dispersion forces. The rev-vdW-DF2 value comes from single points in VASP on r²SCAN's structures and spins, at each charge within 0.5 eV of the lowest in r²SCAN. HSE06's and rev-vdW-DF2's formation energies haven't been checked against measurements. HSE06's value rests on elemental Pd, and a hybrid is poorly suited to a metal with partly filled d bands.", "r²SCAN+rVV10": {"program": "VASP, shifted towards our DFT code", "charge": 0, "energy_eV": 1.26}, "HSE06": {"program": "our DFT code", "charge": 0, "energy_eV": 1.03, "by_charge_with_fermi_level_at_valence_band_top_eV": {"+2": 0.08, "+1": 0.18, "0": 1.03}}, "rev-vdW-DF2": {"program": "VASP, shifted towards our DFT code", "charge": 0, "energy_eV": 1.31}, "agreement": {"on_the_sign": "they agree", "spread_eV": 0.28, "spread_as_percent_of_the_mean_size": 23}}, "explaining_quantities": {"about": "These are for the first supercell, and the charges that came out stable, except those whose energy is only an estimate. Each functional relaxes from the last one's structure, and stops once it's predicted to gain under 8 meV more (16 in r²SCAN, after its first step), so distances may be a few hundredths of an Å off its own minimum, or still the last one's. One k-point can split bonds that should be equal, by as much as 6% for a soft centre in a narrow gap, and so a splitting of that size doesn't show a real distortion. A guest's move off its site may be false too. Orbitals are Kohn–Sham ones at the supercell's one k-point, which misses the band edges, and count from that functional's own valence-band top with no correction for the cell's charge, so they aren't transition levels. The nearest atoms needn't all be bonded.", "host_band_edges_on_r²SCAN+rVV10's_structure_with_the_mean_potentials_aligned": {"r²SCAN+rVV10": {"valence_band_top_eV": 0.0, "conduction_band_bottom_eV": 1.6}, "HSE06": {"valence_band_top_eV": -0.38, "conduction_band_bottom_eV": 1.85}}, "host_static_permittivity_in_r²SCAN_principal_values": [8.5, 8.5, 9.1], "r²SCAN+rVV10": {"moments_and_shares": "within VASP's atomic spheres", "by_charge": {"+2": {"nearest_atoms_Å": {"S": [2.67, 2.67, 2.67, 2.73, 2.82, 2.82], "Cd": [2.91, 2.92, 2.95]}, "largest_move_of_a_host_atom_Å": 0.39, "the_cell's_moment_μB": 2, "moment_on_the_guest_μB": 0.97, "highest_filled_orbital": {"eV": -0.17, "percent_on_the_guest": 18}, "lowest_empty_orbital": {"eV": 0.62, "percent_on_the_guest": 59}}, "+1": {"no_atom_moved_in_this_functional": true, "nearest_atoms_Å": {"S": [2.32, 2.43, 2.45], "Cd": [2.72, 2.73, 2.89]}, "largest_move_of_a_host_atom_Å": 0.23, "the_cell's_moment_μB": 1, "moment_on_the_guest_μB": 0.45, "highest_filled_orbital": {"eV": 0.13, "percent_on_the_guest": 48}, "lowest_empty_orbital": {"eV": 0.66, "percent_on_the_guest": 55}}, "0": {"nearest_atoms_Å": {"S": [2.5, 2.52, 2.56], "Cd": [2.74, 2.77, 2.79, 3.09]}, "largest_move_of_a_host_atom_Å": 0.14, "the_cell's_moment_μB": 0, "highest_filled_orbital": {"eV": 0.67, "percent_on_the_guest": 64}, "lowest_empty_orbital": {"eV": 2.48, "percent_on_the_guest": 6}}}}, "HSE06": {"moments_and_shares": "Hirshfeld's and Voronoi's, in our DFT code", "by_charge": {"+2": {"nearest_atoms_Å": {"S": [2.66, 2.66, 2.66, 2.73, 2.8, 2.8], "Cd": [2.91, 2.92, 2.94]}, "largest_move_of_a_host_atom_Å": 0.39, "the_cell's_moment_μB": 2, "moment_on_the_guest_μB": 1.03, "highest_filled_orbital": {"eV": -0.24, "percent_on_the_guest": 6}, "lowest_empty_orbital": {"eV": 1.31, "percent_on_the_guest": 48}}, "+1": {"nearest_atoms_Å": {"S": [2.33, 2.44, 2.45], "Cd": [2.75, 2.76]}, "largest_move_of_a_host_atom_Å": 0.25, "the_cell's_moment_μB": 1, "moment_on_the_guest_μB": 0.52, "highest_filled_orbital": {"eV": 0.03, "percent_on_the_guest": 28}, "lowest_empty_orbital": {"eV": 1.5, "percent_on_the_guest": 46}}, "0": {"nearest_atoms_Å": {"S": [2.49, 2.51, 2.55], "Cd": [2.74, 2.77, 2.79, 3.1]}, "largest_move_of_a_host_atom_Å": 0.13, "the_cell's_moment_μB": 0, "highest_filled_orbital": {"eV": 0.59, "percent_on_the_guest": 44}, "lowest_empty_orbital": {"eV": 3.13, "percent_on_the_guest": 4}}}}, "DD-RSH-CAM": {"moments_and_shares": "Hirshfeld's and Voronoi's, in our DFT code", "by_charge": {"+2": {"nearest_atoms_Å": {"S": [2.65, 2.65, 2.65, 2.72, 2.78, 2.79], "Cd": [2.94, 2.94, 2.96]}, "largest_move_of_a_host_atom_Å": 0.41, "the_cell's_moment_μB": 2, "moment_on_the_guest_μB": 1.17, "highest_filled_orbital": {"eV": -0.26, "percent_on_the_guest": 2}, "lowest_empty_orbital": {"eV": 2.29, "percent_on_the_guest": 52}}, "+1": {"nearest_atoms_Å": {"S": [2.4, 2.45, 2.46], "Cd": [2.83, 2.83, 2.97]}, "largest_move_of_a_host_atom_Å": 0.21, "the_cell's_moment_μB": 1, "moment_on_the_guest_μB": 0.67, "highest_filled_orbital": {"eV": -0.15, "percent_on_the_guest": 15}, "lowest_empty_orbital": {"eV": 2.58, "percent_on_the_guest": 56}}, "0": {"nearest_atoms_Å": {"S": [2.49, 2.52, 2.55], "Cd": [2.74, 2.78, 2.79, 3.1]}, "largest_move_of_a_host_atom_Å": 0.12, "the_cell's_moment_μB": 0, "highest_filled_orbital": {"eV": 0.5, "percent_on_the_guest": 40}, "lowest_empty_orbital": {"eV": 3.75, "percent_on_the_guest": 3}}}}}, "structure": {"host": {"relaxed_in": "r²SCAN+rVV10", "relaxed_by": "our DFT code", "cell": {"a": 4.144, "c": 6.736}, "sites": [["Cd", "2b", "1/3", "2/3", 0], ["S", "2b", "1/3", "2/3", 0.3768]], "starting_structure": "a measured one from the Crystallography Open Database"}, "defect_in_r²SCAN+rVV10": {"supercell_vectors_Å": [[8.287, 0.0, -6.736], [-4.144, 7.177, -6.736], [4.144, 7.177, 6.736]], "the_16_nearest_atoms_from_the_guest_by_charge_Å": {"+2": [["S", -0.03, 2.21, 1.49], ["S", -1.91, -1.13, 1.49], ["S", 1.92, -1.11, 1.49], ["S", 1.9, 1.12, -1.62], ["S", -2.01, 1.09, -1.65], ["S", 0.0, -2.29, -1.65], ["Cd", -0.1, 2.71, -1.06], ["Cd", 2.35, -1.38, -1.06], ["Cd", -2.36, -1.42, -1.05], ["Cd", 2.14, 1.25, 2.52], ["Cd", 0.01, -2.5, 2.52], ["Cd", -2.18, 1.23, 2.52], ["Cd", 4.03, 2.36, -0.84], ["Cd", 1.99, 1.2, -4.21], ["Cd", -4.15, 2.31, -0.84], ["Cd", 0.0, -4.75, -0.86]], "+1": [["S", 2.02, -1.15, 0.08], ["S", -2.19, -1.06, 0.07], ["S", -0.15, 2.44, 0.1], ["Cd", -0.19, -2.5, 1.07], ["Cd", 2.1, 1.39, 1.05], ["Cd", -2.33, 1.34, 1.08], ["Cd", 1.94, -1.12, -2.47], ["Cd", -0.14, 2.42, -2.45], ["Cd", -2.19, -1.13, -2.49], ["S", 1.95, 1.27, -3.27], ["S", -0.12, -2.33, -3.29], ["S", -2.21, 1.26, -3.29], ["S", 1.97, 1.26, 3.53], ["S", -0.14, -2.35, 3.55], ["S", -2.21, 1.27, 3.56], ["S", -0.11, -4.76, 0.09]], "0": [["S", -0.04, 2.46, 0.42], ["S", 2.13, -1.29, 0.41], ["S", -2.18, -1.28, 0.41], ["Cd", 2.1, 1.19, 1.29], ["Cd", -2.15, 1.18, 1.29], ["Cd", -0.02, -2.48, 1.28], ["Cd", -0.05, 2.26, -2.11], ["Cd", 1.96, -1.22, -2.12], ["Cd", -2.06, -1.22, -2.12], ["S", 2.03, 1.14, -3.02], ["S", -2.14, 1.15, -3.02], ["S", -0.05, -2.47, -3.02], ["S", 2.03, 1.13, 3.8], ["S", -2.12, 1.15, 3.8], ["S", -0.06, -2.45, 3.8], ["S", 4.12, 2.35, 0.38]]}}}, "notes": {"on all the methods": ["Charges from +4 to 0 were calculated, in a supercell of 48 atoms whose images lie 10.7 Å apart. There, at one mean-value k-point, away from Γ, VASP relaxed 129 defect structures with PBEsol, and then, with r²SCAN+rVV10, the best at each charge that the defect held. A relaxation stops, often at its first step in the second functional, once it is predicted to gain under 4 meV more in the first or 8 meV in the second (16 after its first step), and that gain is counted. One that runs out of steps may have up to 50 meV left. The size correction (after Kumagai and Oba) uses a static permittivity of 8.5 to 9.1 by axis. Of the structures in PBEsol, 96 began from random places, at charges of +3, +2, +1 and 0. An earlier best structure at each such charge was also relaxed further in PBEsol, towards a tolerance of 0.2 meV. Where PBEsol left other forms near the best there, the lowest few were relaxed in r²SCAN+rVV10 too. Last, six in PBEsol began from the best structure of a nearby charge. That stage, with its finds carried to nearby charges, lowered the first supercell's own state by 0.29 eV at +2. Since the first supercell's size can decide between close structures, one more of them, at a charge of 0, was relaxed in r²SCAN+rVV10 in a larger one too. No clearly lower state came of that.", "Only its likeliest places and some random ones were calculated, so a lower one may have been missed.", "A guest that takes a host atom's site, and leaves that atom between the others, can count as this defect too, but the search often misses such forms. The values aren't compared with those of the two as separate defects, which may cost less.", "Only the nearest neighbours are listed, so longer bonds may be left out.", "Every value leaves out spin–orbit coupling, which in r²SCAN+rVV10 hardly changes the host's gap.", "The host was relaxed with its symmetry kept. On a coarser k-mesh that both codes took, VASP's gap with the supercell's PAW files differs from our DFT code's in HSE06 by −0.007 eV (−0.3%), and in DD-RSH-CAM by +0.011 eV (+0.4%).", "DD-RSH-CAM's share of exact exchange comes from the electronic permittivity in r²SCAN, and wasn't made self-consistent. Fitted to the screening in the random-phase approximation on r²SCAN's bands, its inverse range is 1.25 Å⁻¹.", "The search can still miss a lower structure. In 91 settled defects of a random sample, twelve further random starting structures at each charge that they held lowered the least energy at some Fermi level by over 0.1 eV in 11, in r²SCAN's first supercell. The median of those falls was 0.4 eV (17% of the gap), and the largest 1.9 eV. Counting unstable charges too, 27 of 424 states fell by over 0.1 eV. This record's search had one more round than was tested there, and how often that still misses a structure wasn't measured.", "At a charge of +2, the search's last stage replaced its earlier state, for a gain of under 0.5 eV. That earlier state could still be the lower in a larger supercell or a hybrid.", "To scale any error here, 0.1 eV is 4.5% of this crystal's gap in HSE06. The tests and other runs of ours that the methods' notes cite mostly used earlier builds of the programs."], "on r²SCAN+rVV10": ["Aligned by the mean electrostatic potential, HSE06's valence-band top lies 0.38 eV below r²SCAN+rVV10's, and its conduction-band bottom 0.26 eV above r²SCAN+rVV10's, whose gap is 1.60 eV with the supercell's settings. Unless it is said below, a deep level stays put while those edges move, so its depth changes by that edge's shift.", "With r²SCAN+rVV10, VASP also relaxed the states that are stable or nearly so in a larger supercell, of 96 atoms whose images lie 13.5 Å apart, and corrected them likewise. That changed their energies by +0.10 eV at +2, +0.03 eV at +1 and +0.01 eV at 0. The results include those changes, while the structures and the relaxation that follows a capture are the first cell's. Any other charge takes the change of the nearest one that was repeated. Counting from the valence-band top, the first cell alone gave (+2/+1) at 0.35 eV; (+1/0) at 0.85 eV.", "At a charge of +2, with two unpaired electrons and 58% of the atoms' spin on one Pd, it has 6 S at 2.67 to 2.82 Å and 3 Cd at 2.91 to 2.95 Å. At a charge of +1, with one unpaired electron and 55% of the atoms' spin on one Pd, it has 3 S at 2.32 to 2.45 Å and 2 Cd at 2.73 Å. At a charge of 0, it has 3 S at 2.50 to 2.56 Å and 3 Cd at 2.74 to 2.79 Å.", "From its element at 0 K, whatever else that would form, it costs 0.16 eV less.", "Of that relaxation, 0.12 eV is the correction for the cell's size, mostly for the ions' polarisation beyond it. The motion and its forces are only those within the cell. By the forces that set off that motion, the phonons' mean energy is 27 meV, and so the Huang–Rhys factor is 15. That makes the band 0.24 eV wide at half its height in the cold, and 0.35 eV at 300 K. The two states' parabolas cross 0.64 eV up, which is the classical barrier to capture without light. Any error in HSE06's gap passes into these energies. Stiff modes rule the phonons' mean energy, so the Huang–Rhys factor is a lower bound. This isn't the light of a transition within Pd's own d or f shells, which wasn't calculated. In our tests of an earlier version of this method in GaN, emission peaks were 0.15 to 0.9 eV too low, or 4 to 26% of its gap.", "Where Pd has a partly filled d or f shell, its levels are less sure, since r²SCAN misplaces such a shell. No run was made at a negative charge, since the search stops where PBEsol shows no level of the defect's own for more electrons, so such a state isn't ruled out. That near the valence-band top, and at so high a charge, (+2/+1) may not lie in the gap at all, given the error of the correction for the cell's size.", "At a charge of +4 and +3, where it isn't stable, the last carriers may be the band's own, which only so small a cell holds near the defect. The size correction reaches 3.2 eV in the first supercell, so the energy at a charge of +4 and +3 is less sure. The level (+2/+1) lies inside r²SCAN's own valence band, and would leave the gap if it moved with that edge to HSE06's.", "The chemical potentials rest on energies at 0 K in r²SCAN+rVV10, by our DFT code, of the elements, the host and any competing phases, each relaxed within its symmetry and searched for lower magnetic states in small cells. Those phases were picked from lists of known and predicted crystals by earlier calculations and learned potentials' estimates, so one may have been missed. Unmeasured cells that seem to be only the host with a little of the guest weren't counted.", "The potentials depend on a compound of which our lists have no measured structure. If it isn't really so stable, the defect would usually cost less."], "on HSE06": ["Our DFT code then relaxed the perfect cell and seven of the defect's structures in HSE06, on the same lattice but without dispersion forces. The perfect cell's atoms hardly moved. The valence-band top and the gap of 2.23 eV are HSE06's by our DFT code for the crystal's own cell, whose atoms were relaxed likewise, but on a k-mesh and with its symmetry kept. That hardly changed the gap.", "At each structure's end our DFT code searched for a lower electronic state, with the net spin free. The atoms were held in that search, so it can miss a state that is lower only once they have moved. For the states that count it found none more than 0.03 eV lower.", "At a charge of +1 the defect was also relaxed from the structure and spin that it has in DD-RSH-CAM, which gave no clearly lower state that it holds tightly.", "With r²SCAN+rVV10, VASP also relaxed the states that are stable or nearly so in a larger supercell, of 96 atoms whose images lie 13.5 Å apart, and corrected them likewise. That changed their energies by +0.10 eV at +2, +0.03 eV at +1 and +0.01 eV at 0. HSE06 wasn't run in that cell, and its energies at those charges are given the same changes. Any other charge takes the change of the nearest one that was repeated.", "No negative state was found to be stable in the gap.", "Counting from the valence-band top, the study from r²SCAN+rVV10's energies, in the same gap, has (+2/+1) at 0.28 eV; (+1/0) at 0.82 eV.", "At a charge of +2, with two unpaired electrons and 51% of the atoms' spin on one Pd, it has 6 S at 2.66 to 2.80 Å and 3 Cd at 2.92 Å. At a charge of +1, with one unpaired electron and 52% of the atoms' spin on one Pd, it has 3 S at 2.33 to 2.45 Å and 2 Cd at 2.75 Å. At a charge of 0, it has 3 S at 2.49 to 2.55 Å and 3 Cd at 2.74 to 2.79 Å.", "The defect's own relaxation in HSE06 gained 0.13 eV at +4, 0.02 eV at +3, 0.01 eV at +2, 0.01 eV at +1 and 0.00 eV at 0.", "The atoms then move, by 5.1 amu^½ Å in mass-weighted distance, and give 0.44 eV to phonons, so the emission peaks at 0.94 eV. Of that relaxation, 0.13 eV is the correction for the cell's size, mostly for the ions' polarisation beyond it. The motion and its forces are only those within the cell. By the forces that set off that motion, the phonons' mean energy is 26 meV, and so the Huang–Rhys factor is 17. That makes the band 0.25 eV wide at half its height in the cold, and 0.37 eV at 300 K. The two states' parabolas cross 0.51 eV up, which is the classical barrier to capture without light. Any error in HSE06's gap passes into these energies. Stiff modes rule the phonons' mean energy, so the Huang–Rhys factor is a lower bound. This isn't the light of a transition within Pd's own d or f shells, which wasn't calculated. This hybrid's light, as it's calculated here, wasn't checked against measurement.", "Where Pd has a partly filled d or f shell, its levels are less sure, since its starting structures and spins come from semilocal functionals, and a hybrid too can misplace such a shell. No run was made at a negative charge, since the search stops where PBEsol shows no level of the defect's own for more electrons, so such a state isn't ruled out. That near the valence-band top, and at so high a charge, (+2/+1) may not lie in the gap at all, given the error of the correction for the cell's size."], "on DD-RSH-CAM": ["Our DFT code then relaxed the perfect cell and seven of the defect's structures in DD-RSH-CAM, on the same lattice but without dispersion forces. The perfect cell's atoms hardly moved. The valence-band top and the gap of 2.81 eV are DD-RSH-CAM's by our DFT code for the crystal's own cell, whose atoms were relaxed likewise, but on a k-mesh and with its symmetry kept. That hardly changed the gap. DD-RSH-CAM's share of exact exchange falls from 100% at short range to 18% at long range, which is the inverse of the crystal's electronic permittivity, and is half way between at 0.4 Å.", "At each structure's end our DFT code searched for a lower electronic state, with the net spin free. The atoms were held in that search, so it can miss a state that is lower only once they have moved. For the states that count it found none more than 0.03 eV lower.", "At a charge of +1 the defect was also relaxed from the structure and spin that it has in HSE06, which gave no clearly lower state that it holds tightly.", "With r²SCAN+rVV10, VASP also relaxed the states that are stable or nearly so in a larger supercell, of 96 atoms whose images lie 13.5 Å apart, and corrected them likewise. That changed their energies by +0.10 eV at +2, +0.03 eV at +1 and +0.01 eV at 0. DD-RSH-CAM wasn't run in that cell, and its energies at those charges are given the same changes. Any other charge takes the change of the nearest one that was repeated.", "As the Fermi level rises through the gap, the defect's charge goes from +2 to +1, then 0. (+2/+1) lies 0.61 eV above the valence-band top and 2.20 eV below the conduction-band bottom. (+1/0) lies 1.33 eV above the valence-band top and 1.48 eV below the conduction-band bottom. No negative state was found to be stable in the gap.", "Counting from the valence-band top, the study from r²SCAN+rVV10's energies, in HSE06's gap of 2.2 eV, has (+2/+1) at 0.28 eV; (+1/0) at 0.82 eV.", "At a charge of +2, with two unpaired electrons and 59% of the atoms' spin on one Pd, it has 6 S at 2.65 to 2.79 Å and 3 Cd at 2.94 Å. At a charge of +1, with one unpaired electron and 67% of the atoms' spin on one Pd, it has 3 S at 2.40 to 2.46 Å and 2 Cd at 2.83 Å. At a charge of 0, it has 3 S at 2.49 to 2.55 Å and 3 Cd at 2.74 to 2.79 Å.", "The defect's own relaxation in DD-RSH-CAM gained 0.12 eV at +4, 0.04 eV at +3, 0.02 eV at +2, 0.06 eV at +1 and 0.01 eV at 0.", "At a charge of +1 the defect can capture an electron from the conduction-band bottom, which frees 1.48 eV. The atoms then move, by 4.3 amu^½ Å in mass-weighted distance, and give 0.45 eV to phonons, so the emission peaks at 1.04 eV. Of that relaxation, 0.13 eV is the correction for the cell's size, mostly for the ions' polarisation beyond it. The motion and its forces are only those within the cell. By the forces that set off that motion, the phonons' mean energy is 24 meV, and so the Huang–Rhys factor is 19. That makes the band 0.24 eV wide at half its height in the cold, and 0.37 eV at 300 K. The two states' parabolas cross 0.60 eV up, which is the classical barrier to capture without light. Any error in DD-RSH-CAM's gap passes into these energies. Stiff modes rule the phonons' mean energy, so the Huang–Rhys factor is a lower bound. This isn't the light of a transition within Pd's own d or f shells, which wasn't calculated. This hybrid's light, as it's calculated here, wasn't checked against measurement.", "Where Pd has a partly filled d or f shell, its levels are less sure, since its starting structures and spins come from semilocal functionals, and a hybrid too can misplace such a shell. No run was made at a negative charge, since the search stops where PBEsol shows no level of the defect's own for more electrons, so such a state isn't ruled out."]}, "run_times": ["HSE06 single point, with a search for lower states, in our DFT code, 2 runs (48 to 49 atoms): 274 to 313 s each on 8 vCPUs (Intel Xeon).", "HSE06 relaxation, with a search for lower states, in our DFT code, 9 runs (48 to 49 atoms): 149 to 1,609 s each on 8 vCPUs (AMD EPYC, Intel Xeon).", "HSE06 band edges of the host in our DFT code (4 atoms): 19 s on 16 vCPUs (Intel Xeon).", "HSE06 relaxation of the host's own cell in our DFT code (4 atoms): 7 s on 8 vCPUs (AMD EPYC).", "DD-RSH-CAM single point, with a search for lower states, in our DFT code, 2 runs (48 to 49 atoms): 159 to 249 s each on 8 vCPUs (AMD EPYC).", "DD-RSH-CAM relaxation, with a search for lower states, in our DFT code, 8 runs (48 to 49 atoms): 168 to 3,247 s each on 8 vCPUs (AMD EPYC, Intel Xeon).", "DD-RSH-CAM band edges of the host in our DFT code (4 atoms): 16 s on 16 vCPUs (Intel Xeon).", "DD-RSH-CAM relaxation of the host's own cell in our DFT code (4 atoms): 24 s on 8 vCPUs (Intel Xeon).", "HSE06 single point of a reference in our DFT code (1 atoms): 12 s on 8 vCPUs (AMD EPYC).", "r²SCAN+rVV10 single point, with a search for lower states, in our DFT code, 4 runs (48 to 49 atoms): 30 to 108 s each on 8 vCPUs (AMD EPYC, Intel Xeon).", "r²SCAN+rVV10 single point of a reference in our DFT code (1 atoms): 4 s on 8 vCPUs (Intel Xeon).", "G₀W₀ of the host in our DFT code (4 atoms): 8 s on 16 vCPUs (AMD EPYC).", "G₀W₀ of a doped supercell in our DFT code (49 atoms): 83 s on 16 vCPUs (AMD EPYC)."]}